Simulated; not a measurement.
{"material": "amorphous Sn₆₃In₂₄Ga₁₃ oxide", "nominal_atomic_percent": {"Ga": 4.62, "In": 8.53, "O": 64.48, "Sn": 22.38}, "how_its_cells_were_made": "The learned potential PET-MAD-S 1.6 cooled 6 melts of about 101 atoms (starting temperature 3600 to 4200 K) at 79 to 92 K/ps, with its pressure corrected to DFT's, to 45% of their starting temperature, and then to 300 K in a few ps. VASP, in r²SCAN+rVV10 without spin, then relaxed each glass's atoms and volume at 0 K. Springs kept the hot anions from pairing. So fast a quench leaves more disorder than a real glass has, and the composition may really crystallise or unmix.", "cell": "Number 2 of 6. One cell's values scatter about the glass's.", "atoms_in_the_cell": {"Ga": 4, "In": 8, "O": 62, "Sn": 22}, "structure": {"method": "A learned potential's quench, last relaxed in r²SCAN+rVV10 by our DFT code.", "cubic_cell_side_angstrom": 10.683, "positions_angstrom": {"Ga": [[4.21, 7.57, 0.07], [10.15, 5.85, 8.58], [9.39, 7.91, 3.52], [8.16, 2.55, 5.16]], "In": [[9.15, 7.26, 0.25], [6.45, 7.66, 2.65], [9.67, 2.32, 1.8], [0.45, 2.85, 6.52], [5.05, 2.4, 8.68], [4.88, 2.74, 5.32], [2.68, 8.12, 7.87], [2.6, 2.47, 2.64]], "O": [[7.22, 4.21, 4.65], [6.5, 1.82, 4.55], [3.69, 0.69, 1.52], [1.6, 10.05, 3.07], [5.94, 1.09, 10.22], [0.5, 7.18, 7.71], [2.07, 4.39, 8.83], [0.63, 2.17, 3.17], [7.93, 5.5, 0.77], [2.49, 2.61, 6.88], [7.46, 8.37, 0.78], [6.48, 5.77, 7.29], [8.32, 1.9, 6.96], [0.14, 5.97, 10.32], [3.14, 6.68, 6.47], [3.23, 1.71, 9.51], [0.84, 0.82, 5.8], [10.19, 9.21, 4.66], [10.34, 8.99, 10.28], [7.84, 8.99, 3.39], [9.9, 0.17, 2.08], [10.11, 2.9, 10.53], [4.98, 8.37, 7.31], [7.21, 3.45, 8.95], [1.99, 4.69, 3.09], [5.7, 6.76, 9.78], [2.77, 9.37, 6.02], [8.77, 0.66, 9.26], [4.52, 3.24, 2.57], [8.82, 1.06, 4.21], [4.97, 9.7, 4.1], [7.51, 2.87, 1.78], [10.32, 7.82, 1.96], [5.23, 3.7, 10.56], [1.24, 4.72, 5.89], [6.43, 0.33, 1.98], [9.78, 9.71, 7.38], [3.43, 7.54, 3.62], [7.07, 9.95, 5.91], [5.85, 7.11, 4.69], [2.0, 9.97, 8.61], [10.42, 6.69, 4.67], [0.3, 1.73, 8.35], [5.8, 5.64, 2.4], [2.44, 9.01, 0.87], [1.99, 3.58, 0.73], [4.1, 4.64, 4.89], [4.58, 9.36, 9.89], [9.67, 4.35, 2.6], [2.88, 7.03, 9.58], [8.32, 7.46, 6.45], [7.17, 9.35, 8.86], [8.12, 6.45, 3.56], [4.79, 3.87, 7.26], [3.38, 1.49, 4.43], [9.94, 4.17, 7.93], [1.09, 0.61, 0.01], [3.44, 6.14, 1.16], [8.41, 6.52, 9.06], [9.75, 3.52, 5.16], [4.97, 8.57, 1.52], [4.76, 1.1, 6.95]], "Sn": [[7.27, 6.02, 5.5], [6.38, 9.88, 0.14], [1.44, 2.62, 9.78], [2.05, 5.47, 10.58], [6.66, 7.57, 8.09], [7.65, 4.7, 2.6], [7.93, 10.63, 7.47], [2.89, 0.71, 6.22], [0.03, 10.46, 9.01], [10.21, 8.04, 6.25], [0.05, 0.39, 4.03], [0.27, 4.82, 4.11], [3.86, 5.49, 3.08], [6.66, 5.03, 9.99], [8.99, 2.66, 8.85], [4.32, 8.12, 5.42], [5.64, 2.15, 1.29], [3.52, 9.51, 2.67], [3.05, 4.7, 6.74], [0.52, 9.55, 1.34], [3.06, 10.6, 10.33], [6.95, 10.63, 4.02]]}}, "density": {"method": "The volume that VASP's r²SCAN+rVV10 gave after the learned potential's quench.", "known_error": "It was 4% from the measured density (root mean square) in 45 oxide glasses and dense films.", "g_per_cm3": 6.54}, "thermal_conductivity": {"method": "Calculated by the harmonic theory of Allen and Feldman, in r²SCAN+rVV10 without spin, by our plane-wave PAW DFT code. That relaxed the cell's atoms again at its volume, to 0.003 eV/Å, and found its force constants by perturbation theory, at 500 eV and Γ. They were interpolated to 4×4×4 wavevectors, with the long-ranged forces of the Born charges. A mode's diffusivity sums its couplings to the others by the heat flux, and we gave that sum's delta function a Gaussian's standard deviation of 1.1 meV, which is four spacings of the lower half of the modes. The modes have Bose–Einstein statistics, and the structure is frozen at every temperature. Anharmonicity, the long free paths of sound waves, any electrons' heat and a film's interfaces are left out.", "known_error": "It usually reads low, and it failed its check on films. For about 55 bulk oxide glasses at room temperature, it gave a median 0.8 of the measured value, and 0.65 to 1.1 for eight in ten. About a quarter of those were measured as diffusivities, which we multiplied by our own heat capacities. For 19 oxide and nitride films the median was 0.8 too, but that range was 0.5 to 1.6, and it predicted the changes between one laboratory's films no better than assuming none. In–Zn and In–Ga–Zn oxides read 0.45 to 0.75, and no oxide of Hf or Zr could be checked. Other temperatures are nearly unchecked, and the cold values can be much lower still, as Si₃N₄'s was at 100 K.", "at_300_k_w_per_m_k": 0.814, "along_x_y_and_z_at_300_k_w_per_m_k": [0.751, 0.858, 0.834], "by_temperature_w_per_m_k": {"100 K": 0.442, "150 K": 0.59, "200 K": 0.692, "250 K": 0.764, "300 K": 0.814, "400 K": 0.876, "500 K": 0.91, "600 K": 0.93}}, "dielectric_response": {"method": "Perturbation theory in r²SCAN+rVV10 by our DFT code, on a shifted 2×2×2 mesh, with the ions' part from the harmonic modes at Γ. One soft mode can dominate that part in a cell.", "known_error": "These weren't themselves checked against measurements. In 356 oxide cells both constants were a median 2% above those of a method in VASP, whose static constant erred by about 25% against measured oxides. That one was 1.6 to 1.8 times too high for five of nine films with much La or Zr, and only 0.4 to 0.6 of the four highest measured constants, those of Nb₂O₅, SrTa₂O₆, LaLuO₃ and a bismuth borate.", "electronic_dielectric_constant": 4.31, "static_dielectric_constant": 15.7, "mean_born_charges_e": {"Ga": 3.13, "In": 3.37, "O": -2.08, "Sn": 4.06}}, "run_times": ["r²SCAN+rVV10 relaxation, perturbation theory with a field and Allen–Feldman sums in our DFT code (96 atoms): 662 s on 16 vCPUs (Intel Xeon)."]}